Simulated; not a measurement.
{"property": "binding energies and charge levels of a defect pair", "host": "rhombohedral LaAlO₃", "formula": "LaAlO3", "space_group": "R-3c", "defect": "a vacancy of Al next to a vacancy of O", "symbol": "v_Al–v_O", "method": "The defects' values and the gaps are calculated by DFT, and not measured. The main ones are the hybrid HSE06's, with PBE0's and r²SCAN's beside them where those were obtained. The program is the DFT code, a plane-wave PAW code, at 420 eV, with one mean-value k-point in each supercell. In every functional the cell is held at r²SCAN's lattice, and the host's sites and the distances between them are r²SCAN's. At each charge r²SCAN relaxed many starts in the small cell (sites, bonds made or broken, spins and random moves), and the best of those in the main cell. HSE06 then relaxed the best few at the charges that might be stable, with further starts where a carrier might settle on one atom. PBE0, whose gap is wider, relaxed HSE06's lowest states again. Charged cells have Kumagai and Oba's correction (Phys. Rev. B 89, 195205), by our own code, with the static permittivity. Band edges are the perfect crystal's in the same functional, a hybrid's from a coarse mesh plus r²SCAN's change to a fine one, and they aren't shifted to the measured gap. A hybrid's band edges have the atoms where its own relaxed perfect supercell has them. As a check of the size, r²SCAN's lowest structures were relaxed again in the large cell. There is no spin–orbit coupling, dispersion term or vibrational energy. Each run's spin is collinear and fixed. Open shells with no net spin were tried only on dangling bonds in a covalent crystal, or where some moments had turned over by themselves. Holes on separate anions were mostly tried only with parallel spins, so their net spin is undecided.", "known_error": "Against 60 measured levels of pairs, most of them in Si and none a deep one in an oxide, this method's HSE06 missed by 0.09 eV on average and by at most 0.42, so close levels or spins may be in the wrong order, and 14 of the 60 came out metastable or at or beyond a band's edge. Against 18 measured binding energies HSE06 missed by 0.21 eV on average and by at most 0.74, nearly always binding too strongly. Other functionals' values weren't checked against measurements. Levels in wide-gap oxides and nitrides are probably less sure, since they move with the share of exact exchange. The large cell moved about 95% of r²SCAN's levels and bindings by 0.09 eV or less, though it tends to move a layered host's further. Searching 61 defects again, with three times the random moves, found a lower state in HSE06 for 5 of them, by 0.2 to 0.5 eV, and at 7 of 183 stable charges.", "definitions": "The two parts are nearest neighbours of their kinds of site, and an interstitial lies beside its partner or on an atom beside it. A binding energy is the separate parts' energy less the pair's, so it's positive where they attract. At a fixed charge the parts share it in the cheapest way that their counted states allow, which may leave a hole (h⁺) or an electron (e⁻) to the crystal. At a given Fermi level each has its own stable charge, and electrons come and go at that level. A neutral defect is the lowest of its neutral state and its charged ones with their carriers given to the crystal, at the band's edge or self-trapped. Each charge has the lowest sites, shape and spin that were found for it, so a level may join states on unlike sites. Levels are thermodynamic. Stable charges, structures and unlabelled values are HSE06's. A level at or just beyond an edge is of a localised state, and may lie inside the real gap, above all where HSE06's is too narrow. Another functional's values are for the same charges, from its own valence band, and may lie outside its own gap. They're left out where no such state was obtained in it, or its lowest isn't counted. A state isn't counted if a carrier has over 30% of its weight spread on the far half of the atoms, so shallow, hydrogen-like levels are missing, and such a donor or acceptor shows as charged across the gap. Nor is one in which the host breaks down at an extreme charge, by joining its anions with more holes than the parts bring or by further atoms leaving their sites, though most that have a milder charge's shape do count, as do most pairs with v_O at +2. Such states weren't searched in full. A state's energy is its cell's less the perfect cell's, with its electrons exchanged at the valence band's top and no reservoir for its atoms. Its nearest atoms are in Å from its middle. An atom's moment is the spin in its share of the cell, which can be a neighbour's dangling bond's. A small v is a vacancy.", "notes_with_values_in_HSE06_unless_they_name_another_method": ["Some of these results are doubtful; see the notes after them."], "band_gap_eV": {"HSE06": 5.46, "PBE0": 6.2, "r2SCAN": 4.4}, "binding_energies": {"at_fixed_charge": [{"reaction": "v_Al(+1) + v_O(+2) → v_Al–v_O(+3)", "binding_eV": {"HSE06": 1.4, "PBE0": 1.4}}, {"reaction": "v_Al(0) + v_O(+2) → v_Al–v_O(+2)", "binding_eV": {"HSE06": 1.64, "PBE0": 1.64, "r2SCAN": 1.66, "r2SCAN_in_the_large_cell": 1.66}}, {"reaction": "v_Al(-1) + v_O(+2) → v_Al–v_O(+1)", "binding_eV": {"HSE06": 1.86, "PBE0": 1.86, "r2SCAN": 1.72, "r2SCAN_in_the_large_cell": 1.75}}, {"reaction": "v_Al(-3) + v_O(+2) → v_Al–v_O(-1)", "binding_eV": {"HSE06": 1.89, "PBE0": 1.9, "r2SCAN": 1.89, "r2SCAN_in_the_large_cell": 1.84}}, {"reaction": "v_Al(-3) + v_O(+1) → v_Al–v_O(-2)", "binding_eV": {"HSE06": 1.13, "PBE0": 1.13, "r2SCAN": 1.17, "r2SCAN_in_the_large_cell": 1.13}}, {"reaction": "v_Al(-3) + v_O(0) → v_Al–v_O(-3)", "binding_eV": {"HSE06": 0.35, "PBE0": 0.34, "r2SCAN": 0.41, "r2SCAN_in_the_large_cell": 0.38}}], "by_fermi_level_in_HSE06": [{"fermi_level": "the valence band's top", "reaction": "v_Al(+2) + v_O(+2) + e⁻ → v_Al–v_O(+3)", "doubt": "Undecided, since in HSE06 it would move by -0.3 eV with the rearranged states that aren't counted.", "binding_eV": {"HSE06": 0.81}}, {"fermi_level": "mid-gap", "reaction": "v_Al(-3) + v_O(+2) → v_Al–v_O(-1)", "binding_eV": {"HSE06": 1.89}}, {"fermi_level": "the conduction band's bottom", "reaction": "v_Al(-3) + v_O(0) → v_Al–v_O(-3)", "binding_eV": {"HSE06": 0.35}}], "between_neutral_defects_in_HSE06": {"binding_eV": {"HSE06": 6.87}, "with_their_carriers_in_the_crystal": []}, "further_apart_in_r2SCAN": {"charge": -1, "about": "Some pairings beyond nearest neighbours, on the nearest pair's kinds of site, each relaxed once at its spin, with no search. A negative energy means that it's bound more strongly.", "pairings": [{"sites_apart_Å": 4.14, "energy_above_the_nearest_pair_eV": {"r2SCAN": 0.96}}, {"sites_apart_Å": 4.14, "energy_above_the_nearest_pair_eV": {"r2SCAN": 0.97}}, {"sites_apart_Å": 4.34, "energy_above_the_nearest_pair_eV": {"r2SCAN": 0.97}}, {"sites_apart_Å": 4.35, "energy_above_the_nearest_pair_eV": {"r2SCAN": 0.98}}]}}, "stable_charges_in_HSE06": [3, 2, 1, -1, -2, -3], "charge_transition_levels": [{"transition": "(+3/+2)", "above_valence_band_eV": {"HSE06": 0.47, "PBE0": 0.85, "r2SCAN": -0.11, "r2SCAN_in_the_large_cell": -0.1}, "below_conduction_band_in_HSE06_eV": 4.99}, {"transition": "(+2/+1)", "above_valence_band_eV": {"HSE06": 0.94, "PBE0": 1.33, "r2SCAN": 0.3, "r2SCAN_in_the_large_cell": 0.27}, "below_conduction_band_in_HSE06_eV": 4.52}, {"transition": "(+1/-1)", "above_valence_band_eV": {"HSE06": 1.05, "PBE0": 1.43, "r2SCAN": 0.21, "r2SCAN_in_the_large_cell": 0.22}, "below_conduction_band_in_HSE06_eV": 4.41}, {"transition": "(-1/-2)", "above_valence_band_eV": {"HSE06": 4.29, "PBE0": 4.68, "r2SCAN": 3.45, "r2SCAN_in_the_large_cell": 3.46}, "below_conduction_band_in_HSE06_eV": 1.17}, {"transition": "(-2/-3)", "above_valence_band_eV": {"HSE06": 4.7, "PBE0": 5.1, "r2SCAN": 3.93, "r2SCAN_in_the_large_cell": 3.93}, "below_conduction_band_in_HSE06_eV": 0.76}], "levels_of_metastable_charges_between": [{"transition": "(+1/0)", "above_valence_band_eV": {"HSE06": 1.27, "r2SCAN": 0.19}, "below_conduction_band_in_HSE06_eV": 4.19}, {"transition": "(0/-1)", "above_valence_band_eV": {"HSE06": 0.83, "r2SCAN": 0.23}, "below_conduction_band_in_HSE06_eV": 4.63}], "parts_alone": {"v_Al": {"stable_charges_in_HSE06": [2, 1, 0, -3], "charge_transition_levels": [{"transition": "(+2/+1)", "above_valence_band_eV": {"HSE06": 0.59, "PBE0": 0.97}, "below_conduction_band_in_HSE06_eV": 4.87}, {"transition": "(+1/0)", "above_valence_band_eV": {"HSE06": 0.71, "PBE0": 1.09}, "below_conduction_band_in_HSE06_eV": 4.75}, {"transition": "(0/-3)", "above_valence_band_eV": {"HSE06": 1.1, "PBE0": 1.48, "r2SCAN": 0.31, "r2SCAN_in_the_large_cell": 0.3}, "below_conduction_band_in_HSE06_eV": 4.36}], "levels_of_metastable_charges_between": [{"transition": "(0/-1)", "above_valence_band_eV": {"HSE06": 1.16, "PBE0": 1.55, "r2SCAN": 0.36, "r2SCAN_in_the_large_cell": 0.37}, "below_conduction_band_in_HSE06_eV": 4.3}, {"transition": "(-1/-2)", "above_valence_band_eV": {"HSE06": 1.27, "PBE0": 1.65, "r2SCAN": 0.23, "r2SCAN_in_the_large_cell": 0.21}, "below_conduction_band_in_HSE06_eV": 4.2}, {"transition": "(-2/-3)", "above_valence_band_eV": {"HSE06": 0.87, "PBE0": 1.25, "r2SCAN": 0.35, "r2SCAN_in_the_large_cell": 0.32}, "below_conduction_band_in_HSE06_eV": 4.59}]}, "v_O": {"stable_charges_in_HSE06": [2, 1, 0], "charge_transition_levels": [{"transition": "(+2/+1)", "above_valence_band_eV": {"HSE06": 3.53, "PBE0": 3.91, "r2SCAN": 2.73, "r2SCAN_in_the_large_cell": 2.75}, "below_conduction_band_in_HSE06_eV": 1.94}, {"transition": "(+1/0)", "above_valence_band_eV": {"HSE06": 3.92, "PBE0": 4.3, "r2SCAN": 3.17, "r2SCAN_in_the_large_cell": 3.17}, "below_conduction_band_in_HSE06_eV": 1.54}]}}, "states": [{"method": "HSE06", "charge": 3, "stable_for_fermi_levels_eV": [0.0, 0.47], "net_spin_μB": 2, "structure": "A 6-fold site of Al is empty. A 6-fold site of O is empty. The two empty sites are 1.90 Å apart. Of the host's other atoms, these have drawn together: O–O from 2.68 to 1.31 Å. Of the host's other atoms, these have drawn apart: Al–O from 1.90 to 2.64 Å and Al–O from 1.90 to 2.71 Å. Its largest moments, in μB, are 0.67 on O, 0.46 on O, 0.45 on O and 0.28 on O.", "energy_eV": {"HSE06": 1112.243}, "of_which_Kumagai_Oba_correction_eV": 0.143, "nearest_atoms": ["O -0.85 -0.84 -0.95", "O -1.48 -0.44 0.13", "O 0.96 1.07 -1.61", "O -1.98 1.53 -1.64", "O -0.31 1.93 0.88", "Al 2.21 -1.15 1.76", "O 3.17 -0.22 0.45", "O 1.86 0.46 2.59", "O 0.75 -1.89 2.67", "O 2.08 -2.58 0.57", "La -0.62 -2.87 0.64", "La 2.13 -1.07 -1.70", "La -0.66 0.46 2.89", "La 2.10 2.02 0.46", "La -0.66 0.53 -3.70", "La -0.62 3.47 -1.63", "La -3.36 2.02 0.47", "La -3.42 -1.08 -1.69", "O 0.77 -3.21 -1.62", "O 0.78 2.90 2.68"], "next_state_found": {"method": "HSE06", "higher_by_eV": {"HSE06": 0.07}, "net_spin_μB": 2, "structure": "A 6-fold site of Al is empty. A 6-fold site of O is empty. The two empty sites are 1.90 Å apart. Of the host's other atoms, these have drawn together: O–O from 2.70 to 1.31 Å. Of the host's other atoms, these have drawn apart: Al–O from 1.90 to 2.77 Å and Al–O from 1.90 to 2.57 Å. Its largest moments, in μB, are 0.68 on O, 0.46 on O, 0.45 on O and 0.27 on O."}}, {"method": "HSE06", "charge": 2, "stable_for_fermi_levels_eV": [0.47, 0.94], "net_spin_μB": 1, "structure": "A 6-fold site of Al is empty. A 6-fold site of O is empty. The two empty sites are 1.90 Å apart. Of the host's other atoms, these have drawn together: O–O from 2.68 to 1.31 Å. Of the host's other atoms, these have drawn apart: Al–O from 1.90 to 2.68 Å and Al–O from 1.90 to 2.65 Å. Its largest moments, in μB, are 0.46 on O and 0.44 on O.", "energy_eV": {"HSE06": 1112.716}, "of_which_Kumagai_Oba_correction_eV": -0.024, "nearest_atoms": ["O -0.33 1.16 -0.98", "O 0.33 1.51 0.10", "O 1.95 -0.55 0.77", "O 0.44 -1.36 -1.63", "O 2.26 1.00 -1.71", "Al -2.10 -1.34 1.75", "O -0.48 -1.82 2.55", "O -1.76 -2.62 0.44", "O -2.03 0.29 2.67", "O -3.29 -0.51 0.58", "La -2.18 1.97 0.63", "La -1.99 -1.30 -1.71", "La 0.79 0.30 2.80", "La 0.77 -2.70 0.48", "La 3.25 -1.15 -1.58", "La 0.79 0.32 -3.73", "La 3.35 1.81 0.44", "La 0.78 3.50 -1.71", "O -3.17 0.94 -1.62", "O -0.52 2.47 2.68"], "next_state_found": {"method": "HSE06", "higher_by_eV": {"HSE06": 0.03}, "net_spin_μB": 1, "structure": "A 6-fold site of Al is empty. A 6-fold site of O is empty. The two empty sites are 1.90 Å apart. Of the host's other atoms, these have drawn together: O–O from 2.70 to 1.31 Å. Of the host's other atoms, these have drawn apart: Al–O from 1.90 to 2.67 Å and Al–O from 1.90 to 2.66 Å. Its largest moments, in μB, are 0.45 on O and 0.45 on O."}}, {"method": "HSE06", "charge": 1, "stable_for_fermi_levels_eV": [0.94, 1.05], "net_spin_μB": 0, "structure": "One O lies between the sites, with 1 O at 1.45 Å and 2 La at 2.36 to 2.48 Å. A 6-fold site of O is empty, 1.23 Å from the O. A 6-fold site of Al is empty, 1.40 Å from the O. A 6-fold site of O is empty, 2.09 Å from the O.", "energy_eV": {"HSE06": 1113.659}, "of_which_Kumagai_Oba_correction_eV": -0.069, "nearest_atoms": ["O 0.02 0.75 0.05", "O 0.97 1.22 1.03", "O 0.59 -1.99 -1.17", "O 2.16 -1.34 1.23", "O 2.42 0.34 -1.19", "Al -1.95 1.27 -2.28", "Al -1.92 -1.99 2.28", "La -1.97 1.35 1.17", "La 0.93 2.76 -1.08", "O -0.30 -2.42 3.11", "O -0.49 2.04 -3.14", "O -1.52 -0.35 -3.15", "O -1.55 -3.32 1.02", "O -1.88 -0.34 3.15", "O -2.92 0.29 -1.05", "O -3.13 -1.25 1.08", "La 0.97 -0.36 -3.19", "O -1.96 2.72 -1.11", "La 0.97 -0.33 3.27", "La -1.79 -1.97 -1.17", "La 0.95 -3.39 1.03", "O -0.56 3.42 1.11", "La 3.41 -1.80 -1.03", "Al 0.84 2.83 2.20", "La 3.50 1.12 0.98", "O -0.37 1.86 3.29"], "next_state_found": {"method": "HSE06", "higher_by_eV": {"HSE06": 0.03}, "net_spin_μB": 0, "structure": "One O lies between the sites, with 1 O at 1.45 Å and 2 La at 2.36 to 2.47 Å. A 6-fold site of Al is empty, 1.41 Å from the O. A 6-fold site of O is empty, 2.10 Å from the O. A 6-fold site of O is empty, 1.37 Å from the O."}}, {"method": "HSE06", "charge": 0, "stable_for_fermi_levels_eV": null, "net_spin_μB": 1, "structure": "A 6-fold site of Al is empty. A 6-fold site of O is empty. The two empty sites are 1.90 Å apart. Its largest moments, in μB, are 0.67 on O and 0.27 on O.", "energy_eV": {"HSE06": 1114.93}, "of_which_Kumagai_Oba_correction_eV": 0}, {"method": "HSE06", "charge": -1, "stable_for_fermi_levels_eV": [1.05, 4.29], "net_spin_μB": 0, "structure": "A 6-fold site of Al is empty. A 6-fold site of O is empty. The two empty sites are 1.90 Å apart.", "energy_eV": {"HSE06": 1115.764}, "of_which_Kumagai_Oba_correction_eV": 0.195, "nearest_atoms": ["O 2.22 1.03 -1.68", "O 0.80 1.90 0.73", "O -0.74 1.29 -1.59", "O 0.43 -1.36 -1.69", "O 2.02 -0.72 0.65", "Al -2.06 -1.32 1.72", "O -1.99 0.37 2.50", "O -0.47 -1.73 2.60", "O -3.22 -0.60 0.45", "O -1.69 -2.68 0.51", "La -1.95 1.93 0.47", "La 0.77 0.40 2.71", "La -1.96 -1.23 -1.73", "La 0.80 -2.75 0.50", "La 0.70 0.31 -3.57", "La 3.21 1.78 0.49", "La 0.69 3.25 -1.56", "La 3.26 -1.15 -1.55"]}, {"method": "HSE06", "charge": -2, "stable_for_fermi_levels_eV": [4.29, 4.7], "net_spin_μB": 1, "structure": "A 6-fold site of Al is empty. A 6-fold site of O is empty. The two empty sites are 1.90 Å apart. Its largest moments, in μB, are 0.26 on Al and 0.16 on La.", "energy_eV": {"HSE06": 1120.052}, "of_which_Kumagai_Oba_correction_eV": 0.512, "nearest_atoms": ["Al -2.02 -1.28 1.68", "O -0.69 1.27 -1.67", "O 0.82 1.96 0.65", "O 2.24 0.99 -1.70", "O 0.48 -1.39 -1.66", "O 2.02 -0.68 0.68", "La -1.88 1.83 0.49", "O -0.49 -1.81 2.65", "O -1.74 -2.73 0.50", "O -2.10 0.32 2.68", "La 0.75 0.35 2.63", "La -1.90 -1.19 -1.65", "O -3.36 -0.60 0.54", "La 0.76 -2.69 0.49", "La 0.70 0.32 -3.59", "La 3.22 1.78 0.48", "La 0.69 3.25 -1.56", "La 3.26 -1.16 -1.56"]}, {"method": "HSE06", "charge": -3, "stable_for_fermi_levels_eV": [4.7, 5.46], "net_spin_μB": 0, "structure": "A 6-fold site of Al is empty. A 6-fold site of O is empty. The two empty sites are 1.90 Å apart.", "energy_eV": {"HSE06": 1124.755}, "of_which_Kumagai_Oba_correction_eV": 0.947, "nearest_atoms": ["Al -1.94 -1.23 1.62", "O -0.68 1.26 -1.69", "O 0.83 1.98 0.63", "O 2.25 0.99 -1.71", "O 2.05 -0.66 0.66", "O 0.52 -1.39 -1.67", "La -1.86 1.78 0.50", "La 0.71 0.32 2.56", "La -1.87 -1.17 -1.58", "O -0.51 -1.88 2.71", "O -2.13 0.31 2.76", "O -1.80 -2.79 0.51", "La 0.72 -2.63 0.48", "O -3.43 -0.59 0.56", "La 0.70 0.31 -3.58", "La 3.23 1.78 0.49", "La 0.69 3.24 -1.55", "La 3.26 -1.16 -1.56"]}], "search": {"charges_tried": [-5, -4, -3, -2, -1, 0, 1, 2, 3], "r2SCAN_relaxations_in_the_small_cell": 372, "r2SCAN_relaxations_in_the_main_cell": 43, "HSE06_relaxations": 36}, "host_crystal": {"lattice": "relaxed in r²SCAN", "primitive_cell_Å": ["-2.6840 1.5496 4.3700", "-2.6840 -1.5496 -4.3700", "0.0000 -3.0992 4.3700"], "atoms_Å": ["La -2.6840 -1.5496 -1.0925", "La -2.6840 -1.5496 5.4625", "Al 0.0000 0.0000 0.0000", "Al -2.6840 -1.5496 2.1850", "O -2.8458 0.0000 3.2775", "O -2.5221 -3.0992 1.0925", "O -3.9450 -2.4646 3.2775", "O -1.4229 -0.6346 1.0925", "O -1.2610 -2.1842 3.2775", "O -4.1069 -0.9150 1.0925"], "static_permittivity_in_r2SCAN_xx_yy_zz": [25.7, 25.7, 28.8], "supercells": {"small": {"atoms": 80, "nearest_image_Å": 10.7}, "main": {"atoms": 160, "nearest_image_Å": 13.1, "matrix": [[-1, 1, -1], [-1, 1, 3], [3, 1, -1]], "k_point": [0.23, -0.23, -0.25]}, "large": {"atoms": 330, "nearest_image_Å": 16.1}}}, "notes_on_the_results": {"notes_with_values_in_HSE06_unless_they_name_another_method": ["v_Al–v_O(+3) has more bonds between the host's anions than at -1, so its further holes may be held by the rearranged host as much as by the defect.", "v_Al–v_O(+2) has more bonds between the host's anions than at -1, so its further holes may be held by the rearranged host as much as by the defect.", "v_Al–v_O(+1) has more of the host's atoms off their sites than at -1, so its further carriers may be held by the rearranged host as much as by the defect.", "v_Al–v_O(+3) has a state in which atoms of the host have joined or left their sites to take the further holes, which isn't counted. It would lie under the less positive charges for a Fermi level below 0.84 eV. The state that is given lies 0.37 eV above it.", "v_Al(+2) has another spin within 0.1 eV, so its spin is undecided.", "v_Al(+2) has more bonds between the host's anions than at -3, so its further holes may be held by the rearranged host as much as by the defect.", "v_Al(+1) has more bonds between the host's anions than at -3, so its further holes may be held by the rearranged host as much as by the defect.", "v_Al(-1) has more of the host's atoms off their sites than at -3, so its further carriers may be held by the rearranged host as much as by the defect.", "v_Al(+1) has a state in which atoms of the host have joined or left their sites to take the further holes, which isn't counted. It would lie under the less positive charges for a Fermi level below 1.16 eV. The state that is given lies 0.64 eV above it.", "v_Al(+2) has a state in which atoms of the host have joined or left their sites to take the further holes, which isn't counted. It would lie under the less positive charges for a Fermi level below 0.99 eV. The state that is given lies 0.68 eV above it.", "The search of v_Al(+2) was cut short, or few of its relaxations ended as this defect, so a lower state may be missing.", "The search of v_Al–v_O went no further than +3, though its parts alone reach +4 in all, so near the valence band a level may be missing and the binding too weak."]}, "run_times": ["search of many r²SCAN relaxations, four at a time, in the small cell, 15 runs (78 to 79 atoms): 330 to 2,253 s each on 16 vCPUs (AMD EPYC, Intel Xeon).", "r²SCAN relaxation, in the main cell, 48 runs: 46 to 509 s each on 8 vCPUs (AMD EPYC, Intel Xeon).", "HSE06 band edges, in the primitive cell (10 atoms): 12 s on 32 vCPUs (AMD EPYC).", "r²SCAN band edges, in the primitive cell, 2 runs (10 atoms): 6 to 11 s each on 32 vCPUs (AMD EPYC).", "HSE06 relaxation, in the main cell, 37 runs: 6 to 25 s each on one H100.", "r²SCAN relaxation, in the large cell, 7 runs: 5 to 13 s each on one H100.", "PBE0 relaxation, in the main cell, 7 runs: 5 to 16 s each on one H100.", "PBE0 band edges, in the primitive cell (10 atoms): 12 s on 32 vCPUs (AMD EPYC).", "HSE06 band edges, in the primitive cell (10 atoms): 35 s on 16 vCPUs (Intel Xeon).", "PBE0 band edges, in the primitive cell (10 atoms): 26 s on 16 vCPUs (Intel Xeon)."]}